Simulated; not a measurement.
{"material": "amorphous SiO₂/largely crystalline HfO₂ with an oxide layer of 75% Be and 25% Sr", "family": "dipole layers between amorphous silica and largely crystalline hafnia", "design": {"dopant": "Be", "codopant": "Sr", "share": 25}, "added_cations_1e14_per_cm2": {"Be": 5.44, "Sr": 1.81}, "method": "Learned potentials made this structure. NEP89 quenched the two films, and PET-MAD relaxed them, and then, with every mass set to 25 u, melted the middle of the stack at 5000 K, held it at 3200 K for 4.5 ps, cooled it to 1400 K in 9 ps and then to 100 K, and relaxed it. r²SCAN at 500 eV (PAW, Γ point, dipole correction) then relaxed it for up to 12 steps, towards 0.12 eV/Å. Atoms tagged 0 stayed where the potentials put them, and those tagged 2 moved as one body. The undoped stacks' and crystalline oxides' values were calculated beforehand in the DFT code, with the same PAW files. A threshold shift is the vacuum step of a blank, which is the same stack with a layer of HfO₂, less this stack's.", "check_against_measurements": "This method missed its check: for six elements, differences between mean shifts were 0.32 V off, where 0.25 was allowed and predicting no change gives 0.44. That supports a large change's direction, and not its size. The other quantities are unchecked. No measured shift was compared for Be. Measured with Sr alone, in other stacks: the most negative of five caps of unknown dose (Kirsch et al., Applied Physics Letters, 2008), whose shifts were 0.25 to 0.6 V in size (Sivasubramani et al., VLSI Symposium 2007).", "limits": "There is no silicon channel, gate metal or fixed charge, and the layer was put at the interface by hand. The potentials have no explicit long-range electrostatics. PET-MAD's energies favour large dipoles more than r²SCAN's do, so it probably exaggerates differences between layers. The slab's free faces can set its gap. The melt's height is fixed by an assumed volume for each oxide, which the added thickness mostly repeats.", "note": "This is one small glass. Its step scatters from glass to glass by 0.6 to 1.2 V, depending on the layer, so only the mean of many is a prediction. A state's shares are as the DFT code divides it among the atoms, and another division would give other shares.", "zero_of_the_shifts": "The blank only adds HfO₂ to HfO₂, which should shift nothing, yet its vacuum step lies 0.26 ± 0.05 V from that of the stack with no layer, for an unknown cause. So the zero of these shifts is unsure by about that much, and those from the blank were mostly more negative than the measured ones.", "threshold_shift_of_all_cells_V": {"mean": -0.321, "standard_error": 0.072, "cells": 128, "mean_from_the_stack_with_no_layer": -0.056}, "r2SCAN": {"vacuum_step_hafnia_less_silica_eV": -0.815, "slab_gap_eV": 4.405, "highest_filled_state_shares": {"Si": 0.0, "O": 0.94, "Hf": 0.04, "Be": 0.02, "Sr": 0.0}, "lowest_empty_state_shares": {"Si": 0.0, "O": 0.41, "Hf": 0.58, "Be": 0.0, "Sr": 0.0}, "threshold_shift_V": -1.018, "largest_force_left_eV_per_angstrom": 0.11, "dopants": {"Be": {"effective_coordination_number": 3.26, "oxygen_bond_angstrom": 1.587, "share_of_its_oxygens_on_Si": 0.39, "share_of_its_oxygens_on_Hf": 0.61}, "Sr": {"effective_coordination_number": 4.01, "oxygen_bond_angstrom": 2.465, "share_of_its_oxygens_on_Si": 1.0, "share_of_its_oxygens_on_Hf": 0.11}}, "Si_O_Si_bridges": 41, "oxygens_on_one_Si": 14, "O_O_bonds": 0}, "structure_from_the_learned_potentials": {"cell_angstrom": [10.5, 10.5, 28.0], "elements": "Si O O O O Si O Si O O O O O O O O Si O O O O Si Si O Si Si Si Si O O O O O O O O O Si O O O Si Si O O O Si O Si Si Si Si O O Si O O O O O O O Si Si O O Si Si O Si O O Hf O O O Hf O O Hf O Hf Hf Hf O O O Hf Hf Hf O O O O O O O O O O O Hf O Hf Hf O O O Hf Hf O Hf O Hf O O O O O Hf Hf O O O O O Hf O O O O Hf Hf O Hf O O O O O O O Hf Hf Be Be O O Be Be O Be O Sr O O O Be O Sr", "tags": "1111100110011010000000000111011101111111110010011001101101101011000000012121111111212112121212121221222211211111112122222122211122122111222212221111111111111111", "positions_angstrom": [[2.681, 0.314, 11.236], [6.23, 4.208, 11.664], [8.273, 9.842, 12.898], [2.714, 9.734, 12.402], [4.126, 0.062, 10.439], [8.188, 0.898, 6.827], [1.486, 5.811, 5.179], [5.229, 8.073, 15.188], [0.303, 5.781, 12.369], [5.612, 6.841, 7.175], [10.018, 4.666, 8.438], [8.231, 3.105, 10.165], [2.52, 1.858, 11.77], [2.063, 1.444, 7.798], [8.727, 8.997, 10.419], [3.98, 1.221, 5.85], [5.26, 0.381, 6.421], [0.76, 6.857, 7.494], [5.217, 0.581, 8.021], [10.128, 4.132, 5.931], [8.543, 2.496, 7.154], [6.962, 6.324, 7.974], [1.515, 7.2, 6.088], [6.756, 0.891, 6.015], [4.861, 9.972, 9.129], [1.674, 5.89, 11.425], [9.627, 2.334, 10.53], [8.998, 0.865, 13.186], [9.312, 0.175, 5.853], [6.271, 8.229, 13.942], [8.542, 5.442, 11.046], [2.433, 7.186, 11.945], [3.102, 7.544, 6.301], [0.225, 8.937, 12.134], [5.734, 7.381, 16.609], [0.795, 1.081, 16.896], [6.244, 9.368, 9.775], [1.612, 3.174, 12.146], [1.616, 0.036, 10.042], [10.253, 1.627, 9.196], [6.657, 5.381, 9.295], [8.223, 3.352, 14.456], [1.259, 4.335, 5.892], [4.125, 8.691, 8.436], [1.417, 5.841, 9.814], [7.865, 5.227, 7.108], [2.407, 1.551, 6.168], [8.667, 7.363, 12.662], [9.177, 5.83, 12.447], [0.943, 5.465, 8.315], [9.067, 4.085, 7.187], [7.753, 9.148, 9.151], [6.914, 3.593, 15.349], [0.387, 9.993, 7.718], [9.198, 8.751, 11.953], [9.972, 0.689, 14.419], [1.448, 0.438, 5.472], [9.476, 1.164, 11.66], [5.938, 1.108, 16.75], [7.754, 7.709, 8.406], [0.301, 3.266, 11.176], [8.077, 10.421, 8.173], [7.318, 4.48, 10.551], [4.685, 0.696, 15.729], [0.643, 8.482, 5.535], [5.111, 9.277, 6.096], [0.287, 9.986, 6.094], [4.492, 8.036, 6.979], [2.027, 2.975, 5.434], [0.948, 0.635, 8.719], [1.867, 4.512, 7.395], [2.526, 4.506, 11.763], [8.464, 9.746, 21.283], [7.644, 9.738, 15.439], [4.583, 9.739, 22.769], [3.4, 9.707, 19.087], [7.195, 2.979, 17.487], [8.814, 4.696, 13.619], [9.557, 3.045, 15.363], [2.368, 5.858, 17.372], [0.454, 8.472, 16.785], [4.636, 7.985, 18.638], [0.629, 0.984, 22.38], [7.527, 9.97, 17.307], [7.349, 0.997, 21.0], [8.763, 6.25, 19.188], [10.048, 6.49, 15.208], [5.88, 0.992, 22.394], [7.263, 6.224, 17.679], [3.221, 6.23, 21.289], [8.519, 4.635, 17.294], [1.774, 9.732, 22.807], [6.052, 6.606, 19.189], [4.583, 6.234, 22.771], [0.727, 6.291, 18.557], [1.776, 6.229, 22.808], [3.641, 6.087, 19.072], [7.028, 6.246, 22.821], [1.778, 2.731, 22.807], [3.041, 7.88, 17.277], [4.633, 4.49, 20.806], [0.631, 7.983, 22.384], [4.629, 0.987, 20.808], [0.63, 4.482, 22.383], [2.205, 2.642, 17.54], [5.888, 9.605, 18.479], [4.586, 2.742, 22.762], [1.295, 3.388, 13.705], [0.367, 4.751, 14.984], [9.957, 8.025, 18.608], [3.343, 4.159, 17.099], [10.039, 1.089, 18.698], [6.005, 4.531, 17.999], [10.021, 4.517, 18.664], [9.876, 0.996, 20.796], [0.749, 2.773, 18.952], [9.88, 7.991, 20.8], [4.633, 7.982, 20.811], [9.833, 9.746, 22.754], [5.88, 4.492, 22.396], [8.466, 6.246, 21.289], [3.428, 0.864, 16.917], [7.351, 7.994, 21.003], [7.029, 2.743, 22.816], [7.026, 9.743, 22.813], [7.929, 2.08, 13.476], [4.805, 0.942, 18.727], [8.721, 1.187, 17.073], [2.102, 0.982, 20.992], [9.835, 6.24, 22.762], [2.131, 5.814, 15.326], [8.464, 2.746, 21.285], [3.219, 9.733, 21.29], [8.746, 9.879, 19.082], [1.985, 9.676, 17.399], [4.654, 9.568, 15.591], [9.878, 4.494, 20.8], [2.107, 7.981, 20.999], [7.351, 4.499, 21.005], [2.103, 4.482, 20.994], [8.737, 2.809, 19.095], [9.837, 2.742, 22.756], [5.882, 7.989, 22.398], [3.219, 2.734, 21.285], [0.377, 7.771, 15.344], [7.463, 9.148, 14.118], [3.362, 2.357, 19.127], [0.812, 4.277, 16.953], [2.578, 7.107, 14.603], [1.588, 8.614, 12.795], [0.745, 9.793, 18.906], [9.947, 1.439, 15.776], [4.088, 7.239, 14.416], [4.86, 3.647, 13.487], [4.473, 1.579, 14.475], [8.291, 8.012, 17.438], [1.522, 8.182, 14.358], [5.109, 5.183, 19.213], [6.265, 2.147, 18.998], [4.607, 8.18, 12.078]]}, "structure_after_r2SCAN": {"cell_angstrom": [10.5, 10.5, 28.0], "elements": "Si O O O O Si O Si O O O O O O O O Si O O O O Si Si O Si Si Si Si O O O O O O O O O Si O O O Si Si O O O Si O Si Si Si Si O O Si O O O O O O O Si Si O O Si Si O Si O O Hf O O O Hf O O Hf O Hf Hf Hf O O O Hf Hf Hf O O O O O O O O O O O Hf O Hf Hf O O O Hf Hf O Hf O Hf O O O O O Hf Hf O O O O O Hf O O O O Hf Hf O Hf O O O O O O O Hf Hf Be Be O O Be Be O Be O Sr O O O Be O Sr", "tags": "1111100110011010000000000111011101111111110010011001101101101011000000012121111111212112121212121221222211211111112122222122211122122111222212221111111111111111", "positions_angstrom": [[2.706, 0.378, 11.19], [6.338, 4.341, 11.707], [8.358, 9.921, 12.731], [2.783, 9.813, 12.356], [4.148, 0.106, 10.409], [8.188, 0.898, 6.827], [1.486, 5.811, 5.179], [5.285, 8.221, 14.938], [0.37, 5.84, 12.296], [5.612, 6.841, 7.175], [10.018, 4.666, 8.438], [8.259, 3.169, 10.124], [2.544, 1.924, 11.646], [2.063, 1.444, 7.798], [8.799, 9.042, 10.316], [3.98, 1.221, 5.85], [5.26, 0.381, 6.421], [0.76, 6.857, 7.494], [5.217, 0.581, 8.021], [10.128, 4.132, 5.931], [8.543, 2.496, 7.154], [6.962, 6.324, 7.974], [1.515, 7.2, 6.088], [6.756, 0.891, 6.015], [4.861, 9.972, 9.129], [1.753, 5.944, 11.372], [9.68, 2.42, 10.437], [9.072, 0.931, 13.038], [9.312, 0.175, 5.853], [6.334, 8.319, 13.689], [8.619, 5.536, 10.9], [2.505, 7.24, 11.886], [3.102, 7.544, 6.301], [0.311, 8.992, 11.986], [5.8, 7.548, 16.354], [0.878, 1.246, 16.611], [6.245, 9.354, 9.77], [1.667, 3.238, 12.042], [1.631, 0.037, 10.024], [10.276, 1.681, 9.113], [6.634, 5.401, 9.288], [8.273, 3.435, 14.241], [1.259, 4.335, 5.892], [4.125, 8.691, 8.436], [1.463, 5.875, 9.777], [7.865, 5.227, 7.108], [2.407, 1.551, 6.168], [8.73, 7.448, 12.528], [9.238, 5.927, 12.308], [0.943, 5.465, 8.315], [9.067, 4.085, 7.187], [7.754, 9.152, 9.124], [6.958, 3.715, 15.11], [0.387, 9.993, 7.718], [9.284, 8.822, 11.832], [10.081, 0.763, 14.236], [1.448, 0.438, 5.472], [9.575, 1.225, 11.53], [5.994, 1.262, 16.454], [7.754, 7.709, 8.406], [0.36, 3.359, 11.061], [8.077, 10.421, 8.173], [7.366, 4.547, 10.528], [4.75, 0.854, 15.428], [0.643, 8.482, 5.535], [5.111, 9.277, 6.096], [0.287, 9.986, 6.094], [4.492, 8.036, 6.979], [2.027, 2.975, 5.434], [0.948, 0.635, 8.719], [1.867, 4.512, 7.395], [2.6, 4.565, 11.696], [8.566, 9.933, 20.973], [7.633, 9.884, 15.188], [4.685, 9.926, 22.459], [3.479, 9.879, 18.772], [7.283, 3.151, 17.222], [8.862, 4.788, 13.443], [9.602, 3.149, 15.153], [2.456, 6.024, 17.067], [0.5, 8.644, 16.528], [4.716, 8.152, 18.335], [0.731, 1.171, 22.07], [7.597, 10.138, 17.051], [7.451, 1.184, 20.69], [8.857, 6.423, 18.886], [10.086, 6.653, 14.963], [5.982, 1.179, 22.083], [7.348, 6.397, 17.406], [3.323, 6.417, 20.979], [8.609, 4.823, 16.988], [1.876, 9.919, 22.497], [6.135, 6.772, 18.911], [4.685, 6.42, 22.461], [0.824, 6.467, 18.258], [1.877, 6.416, 22.498], [3.733, 6.239, 18.748], [7.13, 6.432, 22.511], [1.88, 2.918, 22.497], [3.116, 8.039, 16.965], [4.735, 4.676, 20.496], [0.733, 8.169, 22.074], [4.731, 1.174, 20.498], [0.732, 4.669, 22.073], [2.296, 2.812, 17.224], [5.959, 9.771, 18.196], [4.688, 2.928, 22.452], [1.332, 3.43, 13.592], [0.386, 4.895, 14.743], [10.038, 8.198, 18.318], [3.43, 4.316, 16.723], [10.141, 1.26, 18.408], [6.094, 4.694, 17.714], [10.107, 4.694, 18.364], [9.978, 1.183, 20.486], [0.842, 2.945, 18.652], [9.982, 8.178, 20.49], [4.735, 8.168, 20.501], [9.935, 9.932, 22.444], [5.982, 4.679, 22.085], [8.568, 6.432, 20.979], [3.497, 1.026, 16.604], [7.453, 8.18, 20.693], [7.131, 2.93, 22.505], [7.128, 9.93, 22.502], [7.998, 2.136, 13.306], [4.878, 1.112, 18.418], [8.805, 1.329, 16.806], [2.204, 1.169, 20.682], [9.936, 6.427, 22.452], [2.167, 5.939, 15.006], [8.566, 2.933, 20.974], [3.321, 9.92, 20.98], [8.84, 10.053, 18.797], [2.061, 9.842, 17.095], [4.712, 9.724, 15.28], [9.98, 4.681, 20.49], [2.209, 8.168, 20.689], [7.453, 4.686, 20.695], [2.205, 4.668, 20.684], [8.826, 2.994, 18.792], [9.939, 2.929, 22.446], [5.984, 8.176, 22.088], [3.321, 2.92, 20.975], [0.422, 7.922, 15.123], [7.518, 9.234, 13.895], [3.461, 2.554, 18.802], [0.899, 4.452, 16.688], [2.64, 7.231, 14.325], [1.653, 8.736, 12.69], [0.843, 9.973, 18.614], [10.038, 1.569, 15.554], [4.16, 7.341, 14.195], [4.852, 3.957, 13.52], [4.544, 1.751, 14.181], [8.359, 8.19, 17.166], [1.607, 8.348, 14.219], [5.206, 5.365, 18.915], [6.364, 2.282, 18.701], [4.666, 8.253, 11.881]]}, "run_times": ["melt and quench of 2 cells with the learned potential PET-MAD, 64 runs (160 atoms): 2,404 to 5,234 s each on 4 vCPUs (AMD EPYC, Intel Xeon).", "r²SCAN relaxation, 128 runs (160 atoms): 104 to 851 s each on 16 vCPUs (AMD EPYC, Intel Xeon).", "HSE06 single point, 4 runs (160 atoms): 372 to 573 s each on 16 vCPUs (AMD EPYC, Intel Xeon)."]}